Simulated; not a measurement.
{"film": "amorphous InGaZnO₄", "defect": "one H in an oxygen vacancy", "method": "Plane-wave PAW DFT in VASP 6.6.1, with the potentials In_d, Ga_d_GW, Zn, O and H, at 450 eV, in a periodic amorphous cell of about 72 metal atoms, made self-consistent at the one k-point (¼, ¼, ¼). Each run begins with a rough one in PBEsol, which in a charged cell gives a BRMIX warning, as it starts from neutral atoms. Every run is a single point at a structure that r²SCAN relaxed in our DFT code, in a cell that a learned potential had quenched. A defect's structure is a minimum from a search about one site. It needn't be the lowest there, nor its charge the stable one. The cell has one defect for about 100 O, and a uniform background cancels any charge. Its O are matched to the perfect film's by the least movement, which also names any vacant site, and a distance from the defect is from the nearest of that site and its H. r²SCAN and LAK are meta-GGAs, and HSE06 is a screened hybrid. A hyperfine coupling, as ESR or ENDOR sees it, is between the cell's one unpaired electron and a nucleus, with the atoms at rest, scalar relativity and no spin–orbit coupling. It has an isotropic (Fermi contact) part and a dipolar one, and its principal values include both. The core's polarisation is included for O, and left out for the metals. The nuclear g-factors are 5.586 for ¹H, −0.758 for ¹⁷O, 1.231 for ¹¹⁵In, 1.344 for ⁶⁹Ga and 0.350 for ⁶⁷Zn, from PySCF's table. An atom's spin is that within its own sphere, so the atoms' spins add up to less than one, and H's small sphere holds only about 37% of a neutral H atom's. The spread is the share of the atoms over which the spin lies, by the participation ratio of their spins' sizes. The pattern's standard deviation is that in field of all the ESR lines together, resolved splittings included, from the couplings of all the cell's In, Ga and H, taken as those isotopes, over all directions, at a g of 2 and in a much greater field. It isn't one line's width, and where one nucleus gives most of it, ESR may see separate lines. In, Ga and Zn count as bonded to O within 2.65, 2.35 and 2.5 Å, and to H within 2.45, 2.2 and 2.25, and H to O within 1.3.", "film's_making": "The film is modelled by 8 cubic, periodic and stoichiometric cells of 168 atoms, with no surface and no hydrogen of their own. A learned potential cooled each from a melt, at 10 K/ps from 1,900 to 700 K, at no pressure. r²SCAN relaxed the cells to zero pressure, though a cube keeps a shear stress of about 1 GPa, and aged them: it put a vacancy (neutral, and +2) or a proton at each O, or a hydride beside each metal atom, relaxed, undid that and relaxed again, and kept any form that was over 0.04 eV lower with no O–O or metal–metal bond. A wider search can still find lower ones. A sputtered or ALD film isn't made so, and its structure may differ.", "known_errors": "Such a form is almost never the stable one, and many sites have none. Of about 2,100, 99% lay over the mean of the two neighbouring charges in HSE06, and a neutral H atom by 1.7 to 3.2 eV. In eight small radicals in r²SCAN, each element's largest principal values were on average within 3% of those of PySCF with all electrons. In another, whose spin lies in a p orbital of O, r²SCAN's isotropic part there was 50% too large, and HSE06's 4%. At a Zn with spin in its d shell, the core's term that is left out can exceed the isotropic coupling. In six defects' cells in r²SCAN, four k-points moved the largest isotropic coupling by at most 3%, though in three the gap closed, so a larger cell, which wasn't tried, might not hold the electron so. LAK's and HSE06's values are at r²SCAN's structure, and would differ at their own. No second code has repeated a film.", "lab_check": "Against the largest principal values at ten nuclei, of interstitial Zn in ZnSe, H in CaF₂, muonium in MgO and the radicals ZnH, GaO and InO, HSE06's median miss was 5%, with eight within 30%, which passes our bars of 15% and three quarters. r²SCAN's was 5%, and LAK's 6%. But the only Ga and In among them, in GaO and InO, were 46 and 68% too small in HSE06, 30 and 44% in r²SCAN, and 10 and 12% in LAK. We found no measured coupling of a vacancy, or in a film.", "series": "Hyperfine couplings: single H atoms in oxygen vacancies in amorphous InGaZnO₄", "cell": {"name": "cell 6, site 131", "atoms_with_no_defect": "In24 Ga24 Zn24 O96", "side_Å": 12.75, "film's_density_g/cm³": 5.84}, "charge": "0", "hydrogen_is": "H on metal", "metals_about_the_vacant_site_in_the_perfect_film": "InGaZn2", "atoms_within_4_Å_of_the_defect_or_described_below,_by_their_numbers_in_this_cell,_xyz_in_Å": "the vacant site: -2.56 -1.69 -1.78; H 167: 0.00 0.00 0.00; Ga 47: 0.31 1.04 -1.16; Zn 52: -2.80 -0.06 -1.85; Zn 66: -0.26 0.42 1.81; Ga 25: -0.95 -1.98 -3.15; Zn 61: -4.46 -2.59 -2.24; Zn 59: -1.56 -3.02 -0.34; O 74: -0.18 -2.51 0.80; In 5: 1.70 -2.02 -0.20; O 142: -1.44 1.42 -1.88; O 85: 2.80 -0.26 -0.25; O 105: -2.22 -2.33 -4.52; O 119: -3.33 0.28 -3.67; O 106: -4.05 0.37 -0.48; O 120: -1.82 -0.49 2.16; O 100: 0.32 2.79 -0.62; O 164: -3.69 -4.34 -1.97; O 159: 1.52 0.61 2.47; O 122: 1.70 0.91 -2.33; O 130: -3.06 -3.04 0.89; O 77: -0.69 -3.85 -3.12; O 87: -0.36 -0.38 -3.73; O 123: 1.00 -2.12 -2.23; O 102: -5.11 -2.00 -3.93; O 104: -0.76 2.28 2.54; O 138: 2.15 -2.11 1.91; Zn 60: -3.36 0.07 1.28; O 83: -6.14 -1.93 -1.37; Zn 49: 3.27 0.01 1.59; Zn 50: 0.04 3.48 1.18; O 156: -1.57 -5.03 -0.56; Ga 44: -1.63 -5.31 -2.39; In 3: -3.63 -1.07 -5.37; Zn 65: -1.76 -2.39 2.42; Ga 40: -1.38 3.38 -1.18", "about_this_form": ["A wider search in r²SCAN has since found a lower form at this site and charge.", "This form is a separate and much higher structure, and not the next lower charge's form with one electron fewer."], "electrons": "one more than O²⁻, OH⁻, H⁻ and H₂ need", "spin's_spread": {"r²SCAN": 0.086, "LAK": 0.088, "HSE06": 0.077}, "atom_with_the_most_spin_in_its_sphere": {"r²SCAN": "Zn 52", "LAK": "Zn 52", "HSE06": "Zn 52"}, "nuclei,_which_are_any_H_and_the_atoms_with_the_most_spin_or_contact_density": [{"nucleus": "¹H of atom 167", "neighbours_(and_how_many_O_each_metal_has)": "Ga at 1.59 Å (3 O), Zn at 1.88 Å (3 O); nearest O at 2.64 and 2.76 Å", "spin_in_s,_p_and_d": {"r²SCAN": "0.001 0.000 0.000", "LAK": "0.001 0.000 0.000", "HSE06": "0.001 0.000 0.000"}, "isotropic_coupling_MHz": {"r²SCAN": 4.8, "LAK": 4.7, "HSE06": 3.8}, "principal_values_MHz": {"r²SCAN": [3.3, 3.7, 7.3], "LAK": [3.2, 3.6, 7.2], "HSE06": [2.2, 2.6, 6.7]}}, {"nucleus": "⁶⁷Zn of atom 52", "neighbours": "O at 1.90, 1.92 and 2.01 Å; nearest metal In at 2.95 Å", "from_the_defect_Å": 1.65, "in_the_perfect_film": "O at 1.90, 1.91, 1.96 and 2.01 Å; nearest metal Ga at 2.93 Å", "moved_from_there_Å": 0.42, "spin_in_s,_p_and_d": {"r²SCAN": "0.029 0.040 0.008", "LAK": "0.028 0.040 0.008", "HSE06": "0.030 0.041 0.006"}, "isotropic_coupling_MHz": {"r²SCAN": 130, "LAK": 120, "HSE06": 129}, "principal_values_MHz": {"r²SCAN": [120, 124, 145], "LAK": [110, 114, 136], "HSE06": [120, 123, 145]}}, {"nucleus": "⁶⁹Ga of atom 25", "neighbours": "O at 1.81, 1.88, 1.90 and 2.16 Å; nearest metal Zn at 2.98 Å", "from_the_defect_Å": 2.13, "in_the_perfect_film": "O at 1.80, 1.84, 1.86 and 1.89 Å; nearest metal In at 3.04 Å", "moved_from_there_Å": 0.34, "spin_in_s,_p_and_d": {"r²SCAN": "0.012 0.042 0.014", "LAK": "0.010 0.040 0.014", "HSE06": "0.013 0.045 0.015"}, "isotropic_coupling_MHz": {"r²SCAN": 198, "LAK": 178, "HSE06": 212}, "principal_values_MHz": {"r²SCAN": [163, 167, 263], "LAK": [141, 144, 249], "HSE06": [176, 179, 281]}}, {"nucleus": "¹⁷O of atom 87", "neighbours_(and_how_many_O_each_metal_has)": "Ga at 1.81 Å (4 O), In at 2.16 Å (6 O), In at 2.26 Å (6 O)", "from_the_defect_Å": 3.22, "in_the_perfect_film": "Ga at 1.80 Å (4 O), Ga at 1.98 Å (5 O), In at 2.15 Å (6 O)", "moved_from_there_Å": 0.54, "spin_in_s,_p_and_d": {"r²SCAN": "0.002 0.054 0.000", "LAK": "0.002 0.054 0.000", "HSE06": "0.002 0.052 0.000"}, "isotropic_coupling_MHz": {"r²SCAN": -14.4, "HSE06": -12.8}, "principal_values_MHz": {"r²SCAN": [-3.6, -3.9, -35.8], "LAK": [-6.0, -6.3, -36.4], "HSE06": [-2.2, -2.5, -33.7]}}, {"nucleus": "⁶⁷Zn of atom 59", "neighbours": "O at 1.86, 1.94 and 2.02 Å; nearest metal Zn at 2.84 Å", "from_the_defect_Å": 2.21, "in_the_perfect_film": "O at 1.94, 1.97, 2.00 and 2.07 Å; nearest metal Zn at 2.79 Å", "moved_from_there_Å": 1.28, "spin_in_s,_p_and_d": {"r²SCAN": "0.014 0.028 0.009", "LAK": "0.012 0.027 0.010", "HSE06": "0.016 0.029 0.006"}, "isotropic_coupling_MHz": {"r²SCAN": 62.5, "LAK": 51.8, "HSE06": 68.8}, "principal_values_MHz": {"r²SCAN": [55.7, 57.8, 73.9], "LAK": [44.5, 46.6, 64.1], "HSE06": [62.4, 63.7, 80.3]}}, {"nucleus": "¹⁷O of atom 130", "neighbours_(and_how_many_O_each_metal_has)": "Zn at 1.94 Å (3 O), Ga at 1.97 Å (5 O), Zn at 2.10 Å (5 O), In at 2.20 Å (6 O)", "from_the_defect_Å": 3.04, "in_the_perfect_film": "Zn at 1.94 Å (4 O), Ga at 2.00 Å (5 O), Zn at 2.20 Å (5 O), In at 2.21 Å (6 O)", "moved_from_there_Å": 0.25, "spin_in_s,_p_and_d": {"r²SCAN": "0.002 0.034 0.000", "LAK": "0.002 0.036 0.000", "HSE06": "0.002 0.029 0.000"}, "isotropic_coupling_MHz": {"r²SCAN": -13.7, "LAK": -15.5, "HSE06": -13.1}, "principal_values_MHz": {"r²SCAN": [-7.0, -7.2, -26.9], "LAK": [-8.7, -8.9, -28.9], "HSE06": [-7.1, -7.3, -24.9]}}, {"nucleus": "⁶⁷Zn of atom 61", "neighbours": "O at 1.91, 1.93 and 2.01 Å; nearest metal Zn at 2.90 Å", "from_the_defect_Å": 2.15, "in_the_perfect_film": "O at 1.96, 1.99, 2.00 and 2.07 Å; nearest metal Zn at 2.96 Å", "moved_from_there_Å": 0.18, "spin_in_s,_p_and_d": {"r²SCAN": "0.004 0.009 0.007", "LAK": "0.002 0.009 0.008", "HSE06": "0.004 0.010 0.005"}, "isotropic_coupling_MHz": {"r²SCAN": 15.5, "LAK": 8.0, "HSE06": 17.2}, "principal_values_MHz": {"r²SCAN": [12.5, 13.7, 20.4], "LAK": [4.8, 6.1, 13.3], "HSE06": [14.3, 15.3, 22.0]}}], "ESR_pattern's_standard_deviation_mT": {"whole": {"r²SCAN": 9.8, "LAK": 8.9, "HSE06": 10.2}, "without_the_nucleus_that_adds_most": {"r²SCAN": 5.5, "LAK": 4.9, "HSE06": 5.3}}, "run_times": ["r²SCAN single point with spin, and hyperfine couplings, in VASP (168 atoms): 1,809 s on 16 vCPUs (Intel Xeon).", "LAK single point with spin, and hyperfine couplings, in VASP (168 atoms): 2,798 s on 16 vCPUs (AMD EPYC).", "HSE06 single point with spin, and hyperfine couplings, in VASP (168 atoms): 3,858 s on 32 vCPUs (AMD EPYC)."]}